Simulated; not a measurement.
{"formula": "Ni5PdAl6", "space_group": "Cmmm", "property": "optical response and colour of a metal", "method": {"name": "r²SCAN", "program": "dft", "known_error": "In our tests on 21 metals, its reflectance near 633 nm missed the measured one by 4 percentage points in the median, but by 19 to 28 in copper, TiN and AuAl₂, and in an earlier test by 38 in VN."}, "notes": ["The spectrum is that of independent particles, without local fields or spin–orbit coupling. The free electrons' damping isn't calculated, but taken as 0.1 eV. The transitions between bands are smeared by 0.1 eV, and their lifetimes, which would smooth peaks and dips, are left out.", "A reflectance is a flat surface's at normal incidence, and the colour is that of its mirror reflection in daylight. They and ε are means over polarisations. The film is free-standing and has that mean ε, and the sunlight is AM1.5G. The sphere is far smaller than the wavelength, and a value for a range is a mean over photon energy. The dip is the lowest clear local minimum from 390 to 750 nm, and its place is only rough.", "The lowest plasmon is taken as the first energy at which ε₁ rises through zero with an ε₂ under 2, or under 5 if that zero is sharp. The strongest peak of energy loss can lie far higher. Over 8 eV ε₁ often grazes zero, so the plasmon can be many eV wide, and another zero could have counted. Its energy hasn't been tested against measurement."], "structure": {"cell": {"a": 4.094, "b": 12.289, "c": 5.81}, "sites": [["Ni", "2a", 0, 0, 0], ["Ni", "4i", 0, 0.3351, 0], ["Ni", "4j", 0, 0.333, 0.5], ["Pd", "2d", 0, 0, 0.5], ["Al", "4l", 0, 0.5, 0.2396], ["Al", "8n", 0, 0.1708, 0.2448]], "relaxed_in": "r²SCAN", "starting_structure": "a calculated one from the Alexandria database"}, "values": {"unscreened_plasma_energy_of_free_electrons_eV": 6.78, "least_unscreened_plasma_energy_over_polarisations_eV": 6.72, "polarisation_of_plasmon_and_onset": "none, as they are those of the mean ε", "lowest_plasmon_eV": 18.13, "interband_onset_eV": null, "reflectance_percent": {"450 nm": 46, "550 nm": 33, "633 nm": 32, "650 nm": 35}, "permittivity_at_633_nm": {"ε1": 0.48, "ε2": 5.8}, "dip_in_reflectance": {"wavelength_nm": 610, "reflectance_percent": 30}, "interband_ε2": {"0.5 eV": 15, "0.75 eV": 4.3, "1 eV": 2.1, "1.25 eV": 3.0, "1.5 eV": 3.9, "2 eV": 5.6, "3 eV": 14, "5 eV": 8.4}, "colour_CIELAB": {"L*": 65, "a*": 3, "b*": -14, "C*": 14}, "sunlight_absorbed_by_an_opaque_piece_percent": 37, "daylight_through_a_10_nm_film_percent": 46, "width_of_hyperbolic_range_eV": 0.0, "absorption_of_a_small_sphere_in_water_um2_per_um3": {"400 to 700 nm": 20, "700 to 1350 nm": 9.3}, "mean_interband_ε2_from_800_to_2500_nm": 4.3}, "ground_state": {"method": "r²SCAN", "program": "dft", "energy_above_hull_meV_per_atom": 23, "magnetic_order": "none"}, "notes_on_the_results": {"notes": ["The free electrons' plasma energy is 6.78 eV (6.9 along a, 6.7 along b and 6.7 along c). The mean ε₁ first rises through zero at 1.93 eV, but with an ε₂ of 5.6 that is too damped to count as a plasmon. The lowest zero that is sharp, or has little loss, is the plasmon at 18.13 eV.", "Up to 8 eV, the mean ε₂ of the transitions between bands has local peaks of 15 at 2.8 eV and 9.6 at 6.0 eV. It is already over 1 at 0.3 eV, the lowest energy that is looked at, so no onset is given. A clear window, in which it stays under 1 just above the plasmon, is looked for only where the plasmon lies under 5 eV.", "At 633 nm, depending on the polarisation, it reflects 30% along a, 32% along b and 33% along c, a contrast of 3 points.", "Between 0.5 and 5 eV, a small sphere of it in water absorbs with its most prominent peak at 1.78 eV, where its cross-section for each volume is 39 μm² per μm³ and ε is −3.2 + 4.7i for the polarisation that absorbs most. The sphere's plasmon needs ε₁ near −3.5 and a small ε₂.", "From 3.43 eV to 3.52 eV, ε₁ is negative for one polarisation and positive for another. But to count as hyperbolic it has to be larger in size than ε₂ in both, and no such range is 0.05 eV wide. Within that stretch it comes nearest at 3.48 eV, where ε is 0.25 + 8.2i along a, 0.07 + 8.3i along b and −0.25 + 8.5i along c."]}, "run_times": {"this_property": ["r²SCAN single point with independent-particle optics (12 atoms, 432 k-points, 216-point k-mesh for the optics, 144 bands, k·p interpolation between the k-points): 2.2 min on 4 vCPUs (AMD EPYC)."]}}